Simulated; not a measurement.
{"material": "amorphous Sn₅₆Al₃₉In₅ oxide", "nominal_atomic_percent": {"Al": 14.03, "In": 1.8, "O": 64.03, "Sn": 20.14}, "how_its_cells_were_made": "The learned potential PET-MAD-S 1.6 cooled 6 melts of about 100 atoms (starting temperature 3300 to 3700 K) at 74 to 82 K/ps, with its pressure corrected to DFT's, to 45% of their starting temperature, and then to 300 K in a few ps. VASP, in r²SCAN+rVV10 without spin, then relaxed each glass's atoms and volume at 0 K. Springs kept the hot anions from pairing. So fast a quench leaves more disorder than a real glass has, and the composition may really crystallise or unmix.", "cell": "Number 6 of 6. One cell's values scatter about the glass's.", "atoms_in_the_cell": {"Al": 14, "In": 2, "O": 64, "Sn": 20}, "structure": {"method": "A learned potential's quench, last relaxed in r²SCAN+rVV10 by our DFT code.", "cubic_cell_side_angstrom": 10.543, "positions_angstrom": {"Al": [[5.08, 8.04, 6.15], [8.86, 0.51, 3.53], [0.77, 5.93, 7.78], [2.69, 7.33, 2.26], [5.77, 7.74, 1.88], [7.4, 5.42, 3.6], [5.08, 7.92, 9.44], [2.51, 7.28, 5.4], [8.25, 1.07, 8.65], [3.83, 10.13, 2.44], [4.54, 4.54, 5.15], [0.17, 10.51, 7.1], [4.2, 5.69, 7.52], [3.1, 0.84, 10.2]], "In": [[6.51, 0.12, 0.51], [7.43, 5.76, 10.2]], "O": [[8.94, 0.23, 7.13], [7.2, 1.95, 10.39], [4.58, 0.2, 3.94], [6.75, 9.24, 1.94], [9.91, 6.98, 2.8], [4.16, 8.35, 2.38], [9.37, 2.48, 8.68], [4.78, 5.13, 9.15], [1.74, 10.36, 0.43], [0.27, 9.69, 8.7], [0.33, 7.19, 9.05], [6.71, 7.67, 5.53], [8.62, 5.91, 4.86], [8.78, 9.3, 4.17], [4.9, 7.39, 7.79], [3.81, 3.97, 6.85], [9.52, 5.35, 7.41], [2.18, 10.11, 3.12], [6.47, 4.34, 0.91], [5.82, 9.68, 6.56], [7.53, 0.73, 4.86], [8.96, 8.21, 6.92], [6.67, 1.41, 7.79], [5.9, 7.15, 0.24], [9.2, 4.64, 0.24], [2.33, 2.02, 5.06], [5.48, 2.87, 5.3], [7.64, 1.34, 2.45], [1.92, 7.02, 3.79], [2.02, 2.08, 9.32], [3.14, 10.04, 8.91], [0.46, 4.06, 5.2], [3.96, 6.26, 5.74], [8.32, 4.11, 2.95], [3.54, 8.7, 5.54], [3.25, 4.17, 3.89], [3.43, 7.63, 10.08], [1.24, 4.85, 0.0], [1.4, 7.51, 1.02], [2.53, 6.01, 8.24], [1.01, 6.62, 6.11], [10.05, 2.13, 0.84], [0.62, 4.8, 2.71], [5.29, 2.44, 2.32], [0.61, 1.69, 6.95], [6.13, 5.18, 6.53], [3.6, 5.94, 1.64], [3.65, 0.95, 6.76], [7.59, 7.05, 8.64], [5.74, 9.54, 9.41], [7.14, 6.88, 2.62], [5.65, 5.06, 3.76], [0.98, 4.03, 7.96], [10.37, 1.49, 3.61], [9.0, 7.48, 0.43], [8.27, 3.16, 5.88], [3.8, 3.68, 0.44], [2.01, 2.18, 2.01], [1.13, 9.74, 5.91], [8.28, 10.14, 9.68], [4.32, 0.28, 0.94], [7.01, 3.98, 8.75], [4.52, 1.71, 9.3], [9.59, 10.09, 1.98]], "Sn": [[3.11, 5.55, 10.2], [9.93, 3.36, 6.83], [8.59, 8.37, 2.34], [4.96, 0.19, 8.02], [1.76, 8.71, 9.72], [9.14, 8.42, 9.01], [4.48, 4.21, 2.29], [5.54, 3.3, 9.95], [0.09, 5.91, 4.37], [2.44, 2.54, 7.18], [7.76, 9.53, 5.91], [6.64, 3.24, 6.91], [6.04, 1.58, 3.88], [0.73, 0.63, 1.96], [10.5, 6.02, 1.1], [2.73, 0.03, 5.1], [1.41, 3.11, 3.65], [7.88, 6.4, 6.7], [0.38, 3.11, 9.86], [8.21, 3.01, 1.36]]}}, "density": {"method": "The volume that VASP's r²SCAN+rVV10 gave after the learned potential's quench.", "known_error": "It was 4% from the measured density (root mean square) in 45 oxide glasses and dense films.", "g_per_cm3": 5.67}, "thermal_conductivity": {"method": "Calculated by the harmonic theory of Allen and Feldman, in r²SCAN+rVV10 without spin, by our plane-wave PAW DFT code. That relaxed the cell's atoms again at its volume, to 0.003 eV/Å, and found its force constants by perturbation theory, at 500 eV and Γ. They were interpolated to 4×4×4 wavevectors, with the long-ranged forces of the Born charges. A mode's diffusivity sums its couplings to the others by the heat flux, and we gave that sum's delta function a Gaussian's standard deviation of 1.3 meV, which is four spacings of the lower half of the modes. The modes have Bose–Einstein statistics, and the structure is frozen at every temperature. Anharmonicity, the long free paths of sound waves, any electrons' heat and a film's interfaces are left out.", "known_error": "It usually reads low, and it failed its check on films. For about 55 bulk oxide glasses at room temperature, it gave a median 0.8 of the measured value, and 0.65 to 1.1 for eight in ten. About a quarter of those were measured as diffusivities, which we multiplied by our own heat capacities. For 19 oxide and nitride films the median was 0.8 too, but that range was 0.5 to 1.6, and it predicted the changes between one laboratory's films no better than assuming none. In–Zn and In–Ga–Zn oxides read 0.45 to 0.75, and no oxide of Hf or Zr could be checked. Other temperatures are nearly unchecked, and the cold values can be much lower still, as Si₃N₄'s was at 100 K.", "at_300_k_w_per_m_k": 0.91, "along_x_y_and_z_at_300_k_w_per_m_k": [0.908, 0.9, 0.921], "by_temperature_w_per_m_k": {"100 K": 0.438, "150 K": 0.614, "200 K": 0.744, "250 K": 0.84, "300 K": 0.91, "400 K": 0.999, "500 K": 1.05, "600 K": 1.08}}, "dielectric_response": {"method": "Perturbation theory in r²SCAN+rVV10 by our DFT code, on a shifted 2×2×2 mesh, with the ions' part from the harmonic modes at Γ. One soft mode can dominate that part in a cell.", "known_error": "These weren't themselves checked against measurements. In 356 oxide cells both constants were a median 2% above those of a method in VASP, whose static constant erred by about 25% against measured oxides. That one was 1.6 to 1.8 times too high for five of nine films with much La or Zr, and only 0.4 to 0.6 of the four highest measured constants, those of Nb₂O₅, SrTa₂O₆, LaLuO₃ and a bismuth borate.", "electronic_dielectric_constant": 3.8, "static_dielectric_constant": 12.3, "mean_born_charges_e": {"Al": 2.93, "In": 3.34, "O": -2.02, "Sn": 4.07}}, "run_times": ["r²SCAN+rVV10 relaxation, perturbation theory with a field and Allen–Feldman sums in our DFT code (100 atoms): 453 s on 16 vCPUs (AMD EPYC)."]}